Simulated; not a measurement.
{"formula": "Ta5Ga2Sn", "space_group": "I4/mcm", "property": "optical response and colour of a metal", "method": {"name": "r²SCAN", "program": "dft", "known_error": "In our tests on 21 metals, its reflectance near 633 nm missed the measured one by 4 percentage points in the median, but by 19 to 28 in copper, TiN and AuAl₂, and in an earlier test by 38 in VN."}, "notes": ["The spectrum is that of independent particles, without local fields or spin–orbit coupling. The free electrons' damping isn't calculated, but taken as 0.1 eV. The transitions between bands are smeared by 0.1 eV, and their lifetimes, which would smooth peaks and dips, are left out.", "A reflectance is a flat surface's at normal incidence, and the colour is that of its mirror reflection in daylight. They and ε are means over polarisations. The film is free-standing and has that mean ε, and the sunlight is AM1.5G. The sphere is far smaller than the wavelength, and a value for a range is a mean over photon energy.", "The lowest plasmon is taken as the first energy at which ε₁ rises through zero with an ε₂ under 2, or under 5 if that zero is sharp. The strongest peak of energy loss can lie far higher. Over 8 eV ε₁ often grazes zero, so the plasmon can be many eV wide, and another zero could have counted. Its energy hasn't been tested against measurement.", "The remaining notes are on the crystal's structure and ground state.", "r²SCAN puts grey tin, the reference for Sn, about 0.1 eV per atom too far below white tin, the metal (against the real difference in Mehl et al., arXiv:2010.07168). So a metal's formation energy can be about 0.1 eV too high for each Sn atom, as our fit to measured intermetallics also finds, with a wide scatter. That changes its energy above the hull only where elemental Sn is a competing phase."], "values": {"unscreened_plasma_energy_of_free_electrons_eV": 3.14, "least_unscreened_plasma_energy_over_polarisations_eV": 2.99, "polarisation_of_plasmon_and_onset": "along c", "lowest_plasmon_eV": 19.56, "interband_onset_eV": null, "reflectance_percent": {"450 nm": 46, "550 nm": 47, "633 nm": 49, "650 nm": 49}, "permittivity_at_633_nm": {"ε1": 3.7, "ε2": 18}, "interband_ε2": {"0.5 eV": 41, "0.75 eV": 30, "1 eV": 33, "1.25 eV": 29, "1.5 eV": 26, "2 eV": 17, "3 eV": 15, "5 eV": 11}, "colour_CIELAB": {"L*": 74, "a*": 1, "b*": 1, "C*": 2}, "sunlight_absorbed_by_an_opaque_piece_percent": 47, "daylight_through_a_10_nm_film_percent": 26, "width_of_hyperbolic_range_eV": 0.0, "absorption_of_a_small_sphere_in_water_um2_per_um3": {"400 to 700 nm": 13, "700 to 1350 nm": 5.0}, "mean_interband_ε2_from_800_to_2500_nm": 31}, "structure": {"cell": {"a": 6.778, "c": 12.122}, "sites": [["Ta", "4c", 0, 0, 0], ["Ta", "16l", 0.1614, 0.6614, 0.1492], ["Ga", "8h", 0.3665, 0.8665, 0], ["Sn", "4a", 0, 0, 0.25]], "relaxed_in": "r²SCAN", "starting_structure": "a calculated one from the Alexandria database"}, "ground_state": {"method": "r²SCAN", "program": "dft", "energy_above_hull_meV_per_atom": 12, "magnetic_order": "none"}, "notes_on_the_results": {"notes": ["The free electrons' plasma energy is 3.14 eV (3.0 across c and 3.4 along c). The plasmon is given for light polarised along c, where the crystal conducts best. That polarisation's ε₁ first rises through zero at 0.74 eV, but with an ε₂ of 34 that is too damped to count as a plasmon. The lowest zero that is sharp, or has little loss, is the plasmon at 19.56 eV.", "For light polarised along c, the ε₂ of the transitions between bands is already over 1 at 0.3 eV, the lowest energy that is looked at, so no onset is given. A clear window, in which it stays under 1 just above the plasmon, is looked for only where the plasmon lies under 5 eV.", "The absorption of a small sphere of it in water has no strong, clear peak between 0.5 and 5 eV, but rises to 44 μm² per μm³ by 5 eV. The sphere's plasmon needs ε₁ near −3.5 and a small ε₂.", "From 7.12 eV to 7.36 eV, ε₁ is negative for one polarisation and positive for another, and that is the widest of several such stretches. But to count as hyperbolic it has to be larger in size than ε₂ in both, and no such range is 0.05 eV wide. Within that stretch it comes nearest at 7.22 eV, where ε is 0.88 + 9.3i across c and −0.83 + 9.1i along c."]}, "run_times": {"this_property": ["r²SCAN single point with independent-particle optics (16 atoms, 245 k-points, 238 bands, k·p interpolation between the k-points): 2.7 min on 4 vCPUs (AMD EPYC)."]}}